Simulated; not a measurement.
{"formula": "K2Zn3(SeO3)4", "space_group": "C2/c", "property": "spin–orbit splittings at the band edges", "method": {"name": "r²SCAN with spin–orbit coupling", "program": "dft", "known_error": "In our tests on 11 semiconductors with no atom heavier than tellurium, r²SCAN's split-off energies were typically 5% under the measured ones (in Carrier and Wei, arXiv:cond-mat/0403409), while its gaps are usually too narrow, and its spin splittings have had only one test against measurement (Sakano et al., arXiv:1205.3005)."}, "notes": ["The bands, and so the gap, were made self-consistent with spin–orbit coupling, with no atom moved.", "The crystal has an inversion, which with time reversal keeps every level twofold, so no band's spins are split.", "Coordinates of k are in the reciprocal axes of the conventional cell.", "The remaining notes are on the crystal's structure and ground state.", "The gap in r²SCAN is typically 20 to 30% too narrow, by our tests."], "structure": {"cell": {"a": 11.438, "b": 8.662, "c": 13.706, "beta": 93.16}, "sites": [["K", "8f", 0.2115, 0.01, 0.4812], ["Zn", "4e", 0, 0.005, 0.25], ["Zn", "8f", 0.0264, 0.3484, 0.3989], ["Se", "8f", 0.0204, 0.3025, 0.6308], ["Se", "8f", 0.1975, 0.216, 0.2208], ["O", "8f", 0.0645, 0.1452, 0.8549], ["O", "8f", 0.082, 0.4363, 0.9073], ["O", "8f", 0.0872, 0.2669, 0.5246], ["O", "8f", 0.1131, 0.2021, 0.3215], ["O", "8f", 0.1353, 0.3629, 0.1526], ["O", "8f", 0.1386, 0.0569, 0.166]], "relaxed_in": "r²SCAN", "starting_structure": "a calculated one from the Materials Project"}, "values": {"r²SCAN_gap_without_the_coupling_eV": 4.64, "r²SCAN_gap_with_the_coupling_eV": 4.64, "valence_top_at": "near k = (1, 0.17, 0)", "conduction_bottom_at": "near k = (0.67, 0, −0.17)", "valence_spin_splitting_meV": 0, "valence_spin_splitting_coefficient_α_eV_Å": 0, "conduction_spin_splitting_meV": 0, "conduction_spin_splitting_coefficient_α_eV_Å": 0}, "ground_state": {"method": "r²SCAN", "program": "dft", "energy_above_hull_meV_per_atom": 0, "magnetic_order": "none"}, "notes_on_the_results": {"notes": ["Without the coupling, neither edge is a threefold level that lies clear of the other bands, so no split-off energy is given."]}, "run_times": {"this_property": ["r²SCAN+SOC single point with band energies (42 atoms, 16 k-points, with a search for the band edges over many further k-points): 46 s on 16 vCPUs (AMD EPYC)."]}}